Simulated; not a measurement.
{"formula": "La3GaO6", "space_group": "Cmc2_1", "property": "lattice thermal conductivity", "of": {"temperature_K": 600}, "method": {"name": "the phonons' Boltzmann equation with three-phonon, four-phonon and isotope scattering, and wave-like tunnelling between branches, on forces from r²SCAN", "program": "The DFT code, phono3py 4.13 and FourPhonon 1.3, with our own scripts for the force constants", "known_error": "In our test of r²SCAN near 300 K on 7 crystals with such strongly damped phonons, it was typically a factor of 1.4 from the measured value, and mostly too low."}, "notes": ["The crystal is taken as perfectly ordered, and any mixing of its elements on one kind of site, as in a solid solution, would usually lower the conductivity, and greatly if their masses differ widely.", "The conductivity is a mean over directions, for the perfect lattice as it is at 0 K, whether or not that survives to this temperature.", "The force constants were fitted to the forces in 70 randomly displaced supercells, with Born charges found by perturbation theory with r²SCAN.", "The strongest bonds set the cubic forces' share, which says little of a loosely held atom.", "The carriers' medians are weighted by the heat that each mode carries, and that of the free path needn't be the product of the other two. These medians follow whichever modes still carry the heat, so more scattering can raise them.", "Branches are counted from the lowest at each wavevector.", "The phonons' mesh has 270 wavevectors, and a listed mode's share of the heat is that of all its equivalent wavevectors together. The modes nearest Γ also stand for the longer waves that the mesh misses, so their shares, and those of the lowest frequencies, depend on the mesh.", "Tunnelling between branches is in the conductivity, and is left out of the shares of the heat and of the medians.", "The grains' walls are taken to scatter every phonon. The values by axis within one grain have the bulk crystal's tunnelling.", "An element's sites are numbered in the order in which the structure lists them.", "Wavevectors q are in the reciprocal axes of the conventional cell. After ≡ comes the shortest equivalent one.", "The remaining notes are on the crystal's structure and ground state.", "The gap in r²SCAN is typically 20 to 30% too narrow, by our tests."], "caution": "Some of these results are doubtful; see the notes after them.", "structure": {"cell": {"a": 9.404, "b": 11.829, "c": 5.684}, "sites": [["La", "4a", 0, 0.1053, 0], ["La", "8b", 0.1937, 0.3929, 0.0375], ["Ga", "4a", 0, 0.3085, 0.5752], ["O", "4a", 0, 0.286, 0.2537], ["O", "4a", 0, 0.4547, 0.6992], ["O", "8b", 0.1516, 0.2402, 0.7365], ["O", "8b", 0.159, 0.0114, 0.2719]], "relaxed_in": "r²SCAN", "starting_structure": "a calculated one from the Materials Project"}, "values": {"conductivity_W_per_m_K": 1.8, "conductivity_by_axis_W_per_m_K": {"a": 1.7, "b": 1.5, "c": 2.3}, "isotopically_pure_conductivity_W_per_m_K": 1.8, "conductivity_in_100_nm_grains_W_per_m_K": 1.5, "conductivity_by_axis_within_one_100_nm_grain_W_per_m_K": {"a": 1.4, "b": 1.3, "c": 1.8}, "frequency_below_which_heat_is_carried_in_100_nm_grains_cm-1": {"50%": 52, "90%": 181}, "percent_of_heat_by_the_lowest_three_branches_in_100_nm_grains": 69, "lattice_thermal_diffusivity_mm2_per_s": 0.74, "isochoric_heat_capacity_MJ_per_m3_K": 2.49, "heat_carriers": {"median_free_path_nm": 20, "median_speed_km_per_s": 2.6, "median_lifetime_ps": 5.9, "percent_of_heat_capacity_that_carries_half_the_heat": 0.38}, "frequency_below_which_heat_is_carried_cm-1": {"50%": 46, "90%": 142}, "percent_of_heat_by_frequency_cm-1": {"0 to 50": 54, "50 to 100": 30, "100 to 150": 7, "150 to 200": 2, "200 to 250": 1, "250 to 300": 1, "over 300": 5}, "percent_of_heat_by_branch": {"1": 18, "2": 33, "3": 24, "4": 5, "5": 2, "6": 1, "7 to 60": 17}, "modes_that_carry_the_most_heat": [{"branch": 3, "at": "q = (0, 0, 1/9)", "equivalent_wavevectors": 2, "frequency_cm-1": 40, "speed_km_per_s": 6.0, "lifetime_ps": 20, "percent_of_heat": 7.5}, {"branch": 2, "at": "q = (1/5, 0, 1/9)", "equivalent_wavevectors": 4, "frequency_cm-1": 29, "speed_km_per_s": 3.0, "lifetime_ps": 22, "percent_of_heat": 4.1}, {"branch": 3, "at": "q = (1/5, 0, 0)", "equivalent_wavevectors": 2, "frequency_cm-1": 39, "speed_km_per_s": 5.4, "lifetime_ps": 11, "percent_of_heat": 4.0}, {"branch": 2, "at": "q = (0, 0, 1/9)", "equivalent_wavevectors": 2, "frequency_cm-1": 19, "speed_km_per_s": 2.9, "lifetime_ps": 42, "percent_of_heat": 3.7}, {"branch": 2, "at": "q = (1/5, 1/3, 0)", "equivalent_wavevectors": 4, "frequency_cm-1": 34, "speed_km_per_s": 2.9, "lifetime_ps": 16, "percent_of_heat": 3.4}, {"branch": 3, "at": "q = (1/5, 0, 1/9)", "equivalent_wavevectors": 4, "frequency_cm-1": 52, "speed_km_per_s": 5.1, "lifetime_ps": 6.0, "percent_of_heat": 3.3}, {"branch": 2, "at": "q = (1/5, 1/3, 1/9)", "equivalent_wavevectors": 8, "frequency_cm-1": 38, "speed_km_per_s": 2.6, "lifetime_ps": 9.4, "percent_of_heat": 2.8}, {"branch": 3, "at": "q = (0, 1/3, 1/9)", "equivalent_wavevectors": 4, "frequency_cm-1": 62, "speed_km_per_s": 5.1, "lifetime_ps": 4.1, "percent_of_heat": 2.7}], "heat_capacity_weighted_anharmonic_linewidth_percent_of_frequency": 5.7, "cubic_forces_at_classical_thermal_displacements_percent_of_harmonic": 24, "four_phonon_percent_of_heat_carrying_phonons_scattering": 11, "tunnelling_percent_of_conductivity": 28}, "ground_state": {"method": "r²SCAN", "program": "dft", "energy_above_hull_meV_per_atom": 0, "magnetic_order": "none"}, "notes_on_the_results": {"notes": ["The conductivity would be 9% higher without four-phonon scattering, and unchanged in the relaxation-time approximation.", "Our own correction for the longest sound waves, which phono3py's mesh samples poorly, gives 13% of the conductivity.", "Tunnelling isn't calculated again for the mean values without four-phonon scattering, with one isotope of each element and in grains, but is held at 0.52 W/(m K).", "By the fitted force constants, the lowest optical mode at Γ is 65 cm⁻¹, with 82% of its kinetic energy on La (62% on La2 and 20% on La1) and 11% on Ga; and the lowest mode of the waves that double the cell, at the zone-boundary point q = (1, 0, 0) ≡ (0, 1, 0), is 50 cm⁻¹, with 79% of its kinetic energy on La (77% on La2) and 11% on Ga.", "At 600 K its phonons are strongly damped. Heat then also shifts their frequencies, which is left out, and can change the value by a third or more.", "A separate calculation of its harmonic spectrum, by frozen waves, found no imaginary mode at its own wavevectors."]}, "run_times": {"this_property": ["Drawing of randomly displaced supercells: 2 s on 4 vCPUs (AMD EPYC).", "r²SCAN single point, 66 runs: from 10 s (60 atoms, 6 k-points) to 44 s (100 atoms, 2×2×2 k-mesh) on 16 vCPUs (AMD EPYC), summing to 23 min.", "r²SCAN single point, 8 runs: from 20 s (60 atoms, 3 k-points) to 26 s (60 atoms, 4 k-points) on 4 vCPUs (AMD EPYC), summing to 3.1 min.", "r²SCAN DFPT permittivity and Born charges with their ground state (20 atoms, 32 k-points, further k-points of its own for the field's response): 18 s on 16 vCPUs (AMD EPYC).", "phono3py and FourPhonon, phonon Boltzmann transport with three-phonon scattering and randomly sampled four-phonon processes, after a fit of force constants to given forces (20 atoms, 270 three-phonon q-points): 4.4 min on 16 vCPUs (AMD EPYC).", "Together these used 7.6 vCPU-hours."]}}